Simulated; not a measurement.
{"formula": "Ta2NbMoB4", "space_group": "Amm2", "property": "surface energy and work function", "of": {"face": "(1 0 0)", "terminations": ["TaB, with MoB at 1.56 Å beneath it as cut", "NbB, with TaB at 1.59 Å beneath it as cut"]}, "method": {"name": "r²SCAN on a slab", "program": "dft", "known_error": "In our r²SCAN tests, work functions were 0.2 eV too low on average and up to 0.7 (37 faces of 16 crystals), and five elements' mean surface energies within 21% of measurement; compounds' are untested."}, "notes": ["The surface stress is rough: in our test on one face of a metal, it went from 0.8 to 1.9 N/m with the mesh and the thickness.", "The cut breaks 21.4 Ta–Nb (2.90 to 2.97 Å), 14.2 Nb–B (2.39 Å), 14.2 Ta–B (2.39 Å), 7.1 B–B (1.89 Å), 7.1 Nb–Mo (3.14 Å) and 7.1 Ta–Ta (3.18 Å) bonds per nm², for the two new faces together.", "The slab's two sides differ, so its energy and stress are their means, and any pair of numbers is in the order of the terminations.", "The slab is bare and stoichiometric. A learned potential (PET-OMat) chose its cut and starting positions, from which r²SCAN relaxed it, with its middle held. A reconstruction may have been missed, and no other thickness was tried.", "The values leave out spin–orbit coupling."], "structure": {"cell": {"a": 6.283, "b": 3.256, "c": 8.627}, "sites": [["Ta", "4c", 0.2527, 0, 0], ["Nb", "2a", 0, 0, 0.2914], ["Mo", "2b", 0.5, 0, 0.2908], ["B", "2a", 0, 0, 0.5858], ["B", "2b", 0.5, 0, 0.5875], ["B", "4c", 0.2518, 0, 0.7061]], "relaxed_in": "r²SCAN", "starting_structure": "a calculated one, made by putting other elements into a structure from the Materials Project or the Crystallography Open Database and relaxing it with the learned potential PET-OMat", "slab": {"atoms": 16, "thickness_A": 12.6, "surface_cell": {"a": 3.26, "b": 4.61, "gamma": 69.3}}}, "values": {"mean_surface_energy_J_per_m2": 3.48, "work_function_eV": [3.96, 3.55], "mean_tensile_surface_stress_averaged_over_directions_N_per_m": 3.7, "outer_atoms_move_out_from_slab_middle_A": [{"B": -0.09, "Ta": -0.08}, {"Nb": -0.05, "B": -0.11}]}, "ground_state": {"method": "r²SCAN", "program": "dft", "energy_above_hull_meV_per_atom": 2, "magnetic_order": "none"}, "run_times": {"this_property": ["The learned potential PET-OMat, first guess at the structure, which DFT may not use (8 atoms): 8 s on 4 vCPUs (AMD EPYC).", "The learned potential PET-OMat, screening and relaxations of candidate slabs, 4 runs (at most 112 atoms): from 33 s (1 face) to 2.8 min (13 faces) on 16 vCPUs, summing to 4.8 min.", "r²SCAN relaxation in a fixed cell, 4 runs (cell with vacuum): from 28 s (16 atoms, 144 k-points, 5 steps) to 47 s (24 atoms, 60 k-points, 5 steps) on 16 vCPUs, summing to 2.3 min.", "r²SCAN single point, 7 runs: from 13 s (8 atoms, 3,179 k-points) to 53 s (24 atoms, 119 k-points, cell with vacuum) on 16 vCPUs, summing to 3.5 min.", "Together these used 2.8 vCPU-hours.", "These runs were for 4 cuts of its faces together."]}}